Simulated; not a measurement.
{"formula": "ZrPt3", "space_group": "P6_3/mmc", "property": "plasma frequency and Fermi velocity", "method": {"name": "r²SCAN", "program": "The DFT code and BoltzTraP2 26.3.1", "known_error": "In our tests on 28 metals, its plasma frequencies missed the measured ones by 13% in the median and were mostly too high, most of all in the magnets Fe and FeSn, at 1.7 and 2.6 times the measured."}, "notes": ["BoltzTraP2 interpolated the bands from 152 irreducible k-points. The sums over the Fermi surface are at 300 K, without spin–orbit coupling. The plasma frequency is Drude's, unscreened. All electrons are taken to have one mean free path λ, which isn't calculated. Correlations that make electrons heavier are left out.", "The remaining notes are on the crystal's structure and ground state.", "A crystal with this formula and space group has been made, but this one began from another, predicted structure, and needn't have the same arrangement of atoms."], "values": {"plasma_frequency_eV": 2.1, "rms_fermi_velocity_1e5_m_per_s": 3.83, "resistivity_times_mean_free_path_1e-16_ohm_m2": 52.5, "lowest_plasma_frequency_eV": 2.04, "highest_plasma_frequency_eV": 2.21, "resistivity_times_mean_free_path_along_best_axis_1e-16_ohm_m2": 38.4, "resistivity_times_mean_free_path_along_worst_axis_1e-16_ohm_m2": 64.2}, "structure": {"cell": {"a": 5.688, "c": 4.653}, "sites": [["Zr", "2c", "1/3", "2/3", 0.25], ["Pt", "6h", 0.8359, 0.6718, 0.25]], "relaxed_in": "r²SCAN", "starting_structure": "a calculated one from the Open Quantum Materials Database"}, "ground_state": {"method": "r²SCAN", "program": "dft", "energy_above_hull_meV_per_atom": 21, "magnetic_order": "none"}, "notes_on_the_results": {"notes": ["The plasma frequency is 2.04 eV in the ab plane and 2.21 along c, with a root mean square of 2.10. On their own k-mesh, these sums have 0.19 states per eV and atom at the Fermi level.", "The resistivity times λ is 64.2 × 10⁻¹⁶ Ω m² in the ab plane and 38.4 along c, with a harmonic mean of 52.5.", "The remaining notes are on the crystal's structure and ground state.", "The crystal lies 21 meV per atom above another structure of this formula, one from the Materials Project in space group P6_3/mmc too but with its atoms arranged differently."]}, "run_times": {"this_property": ["r²SCAN single point with band energies, 2 runs (8 atoms, 441 k-points): 12 s (bands at 152 k-points) and 19 s (bands at 60 k-points) on 4 vCPUs (Intel Xeon).", "r²SCAN single point with band energies (8 atoms, 441 k-points, bands at 320 k-points): 22 s on 16 vCPUs (Intel Xeon).", "BoltzTraP2, band interpolation and Boltzmann transport, 2 runs (8 atoms, 8 bands): 6 s (60 irreducible k-points) and 6 s (152 irreducible k-points) on 4 vCPUs (AMD EPYC).", "Together these used 8.7 vCPU-minutes."]}}